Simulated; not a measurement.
{"formula": "BaZnF4", "space_group": "Cmc2_1", "property": "Pockels effect", "method": {"name": "r²SCAN perturbation theory for χ⁽²⁾, the Raman tensors, the Born charges and the vibrations at Γ, in a clamped cell at 0 K and at low optical frequency", "program": "The DFT code, with our own scripts for combining those by Veithen, Gonze and Ghosez's formula", "known_error": "In our tests on ten bulk crystals with gaps over 1.5 eV in r²SCAN, a main entry was typically 16% from the measured one and 0.6 to 1.3 times it, but three or four times off against films of AlN and GaN, and other entries were rougher."}, "notes": ["r is in Voigt's notation, with x, y and z along a, b and c. Symmetry gives the entries that aren't listed, and all change sign in the inverted crystal.", "Each largest value is over all polarisations of the light and directions of the field. The field's sense, which isn't given, is the one that makes r positive, and its parts' signs follow that.", "A field E changes the refractive index n by −n³rE/2.", "The remaining notes are on the crystal's structure and ground state.", "The gap of a halide in r²SCAN is typically 25 to 35% too narrow, by our tests."], "caution": "Some of these results are doubtful; see the notes after them.", "structure": {"cell": {"a": 4.212, "b": 14.497, "c": 5.823}, "sites": [["Ba", "4a", 0, 0.1463, 0], ["Zn", "4a", 0, 0.4122, 0.0375], ["F", "4a", 0, 0.0777, 0.5483], ["F", "4a", 0, 0.3012, 0.2394], ["F", "4a", 0, 0.3312, 0.767], ["F", "4a", 0, 0.4718, 0.3615]], "relaxed_in": "r²SCAN", "starting_structure": "a measured one from the Crystallography Open Database"}, "values": {"largest_r_pm_per_V": 1.39, "largest_n3r_pm_per_V": 5.15, "largest_n3r_over_the_permittivity_along_the_field_pm_per_V": 0.47, "of_the_largest_r": {"light_polarised": "at θ = 36° from z and φ = 90° from x", "field": "at θ = 64° from z and φ = −90° from x", "electrons_part_pm_per_V": 0.03, "ions_part_pm_per_V": 1.36, "clamped_permittivity_along_the_field": 15.1, "vibrations_that_give_most": [{"frequency_cm-1": 53, "part_pm_per_V": 1.45, "kinetic_energy": "60% on Ba and 30% on F"}, {"frequency_cm-1": 87, "part_pm_per_V": -0.56, "kinetic_energy": "44% on F, 31% on Ba and 24% on Zn"}]}, "of_the_largest_n3r_over_the_permittivity": {"light_polarised": "along c", "field": "along c", "refractive_index": 1.555, "r_pm_per_V": 1.2, "electrons_part_pm_per_V": -0.01, "ions_part_pm_per_V": 1.21, "clamped_permittivity_along_the_field": 9.71, "vibrations_that_give_most": [{"frequency_cm-1": 93, "part_pm_per_V": 0.63, "kinetic_energy": "66% on F, 18% on Ba and 16% on Zn"}, {"frequency_cm-1": 71, "part_pm_per_V": 0.5, "kinetic_energy": "83% on Ba"}]}, "r_pm_per_V": {"r42": 1.31, "r33": -1.2, "r13": -0.66, "r23": 0.52, "r51": 0.12}, "electrons_parts_pm_per_V": {"r42": 0.05, "r33": 0.01, "r13": 0.02, "r23": 0.05, "r51": 0.02}, "ions_parts_pm_per_V": {"r42": 1.26, "r33": -1.21, "r13": -0.68, "r23": 0.47, "r51": 0.1}, "refractive_indices_for_light_polarised": {"along a": 1.566, "along b": 1.534, "along c": 1.555}}, "measured": ["Measured: refractive index 1.517 (at 530 nm, along c).", "Measured: refractive index 1.4967 (at 589 nm, least principal value).", "Measured: refractive index 1.507 (at 1060 nm, middle principal value)."], "ground_state": {"method": "r²SCAN", "program": "dft", "energy_above_hull_meV_per_atom": 2, "magnetic_order": "none"}, "notes_on_the_results": {"notes": ["The electrons' response keeps r²SCAN's own gap, which is about 5.4 eV on its k-mesh, though a mesh can miss the band edges. The cell is clamped, as above its acoustic resonances, so the part that a piezoelectric strain adds is left out.", "An error of 0.06 eV/Å² in the force constants could change the largest r by up to about 0.26 pm/V.", "The product n³r is largest for about the same light and field as r."]}, "run_times": {"this_property": ["r²SCAN DFPT Raman tensors and χ⁽²⁾ with their ground state (12 atoms, 48 k-points, 144-point k-mesh for the density and further k-points of its own for the field's response): 28 s on 16 vCPUs (AMD EPYC).", "r²SCAN DFPT Γ-point phonons, permittivity and Born charges with their ground state (12 atoms, 48 k-points, further k-points of its own for the field's response): 24 s on 16 vCPUs (AMD EPYC).", "Together these used 14 vCPU-minutes."]}}